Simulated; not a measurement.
{"formula": "NbRhPt", "space_group": "Cmcm", "property": "Bader charges", "method": {"name": "r²SCAN, with Bader's analysis of the density", "program": "our DFT code", "known_error": "In our tests on over 100 crystals, our DFT code's and VASP's mean charges of an element differed by 0.01 e in the median, and by about 0.3 e at most, in perchlorates, where our DFT code's match a calculation with all the electrons."}, "notes": ["A Bader charge is not an oxidation state: in a salt it's usually smaller, and in an alloy it also counts how the atoms share the space.", "Our own script averages the atoms' charges, and gives any maximum of the density on a bond between two like atoms of a non-metal or metalloid to those atoms.", "Electrons between the atoms, as in an electride, count as an atom's unless the density has a maximum there.", "The values leave out spin–orbit coupling."], "structure": {"cell": {"a": 3.885, "b": 11.979, "c": 3.999}, "sites": [["Nb", "4c", 0, 0.1004, 0.25], ["Rh", "4c", 0, 0.7505, 0.25], ["Pt", "4c", 0, 0.4219, 0.25]], "relaxed_in": "r²SCAN", "starting_structure": "a calculated one from the Alexandria database"}, "values": {"mean_charges_e": {"Nb": 1.47, "Rh": -0.48, "Pt": -0.99}, "mean_basin_volumes_Å3": {"Nb": 12.4, "Rh": 15.4, "Pt": 18.7}}, "ground_state": {"method": "r²SCAN", "program": "our DFT code", "energy_above_hull_meV_per_atom": 35, "magnetic_order": "none"}, "run_times": {"this_property": ["Our DFT code, r²SCAN single point with Bader charges (6 atoms, 972 k-points): 19 s on 4 vCPUs (AMD EPYC)."]}}